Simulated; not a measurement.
{"film": "amorphous In–Ga–Zn oxide (In:Ga:Zn = 5:1:6)", "defect": "an oxygen vacancy", "method": "Plane-wave PAW DFT in VASP 6.6.1, with the potentials In_d, Ga_d_GW, Zn, O and H, at 450 eV, in a periodic amorphous cell of about 72 metal atoms, made self-consistent at the one k-point (¼, ¼, ¼). Each run begins with a rough one in PBEsol, which in a charged cell gives a BRMIX warning, as it starts from neutral atoms. Every run is a single point at a structure that r²SCAN relaxed in our DFT code, in a cell that a learned potential had quenched. A defect's structure is a minimum from a search about one site. It needn't be the lowest there, nor its charge the stable one. The cell has one defect for about 100 O, and a uniform background cancels any charge. Its O are matched to the perfect film's by the least movement, which also names any vacant site, and a distance from the defect is from the nearest of that site and its H. The O K edge is the absorption of X-rays by one O's 1s electron, in the dipole approximation, as the mean of three polarisations. The cell is made self-consistent, without spin, with a whole 1s electron or half of one taken from that O and from the cell, in the meta-GGA r²SCAN or LAK. With that density held, the empty levels are found at four special k-points. A line's energy is its level, plus the cost in total energy of the whole hole in the same functional, plus one constant for each method, which puts crystalline ZnO's highest peak at 537.6 eV, the median of seven published spectra, which span 1.1 eV. Lines are Gaussians, 1 eV wide at half height, and there are no vibrations or excitations of a second electron. Everything is for 528 to 548 eV. The edge is where the cross-section first reaches 0.25 Mb, the mean energy is weighted by it, and a peak is a maximum that stands out by 3% of the highest. An initial-state shift is the depth of r²SCAN's 1s level with no hole, less the mean in the perfect cell. For that, the levels of the half of the atoms that lie furthest from the defect are aligned with the perfect cell's. The O is the hydroxyl's, or at a vacancy the one within 4 Å whose level the vacancy changes most, up or down. It's compared with the O at the same site of the perfect film. A film's spectrum would be the mean over all its O. In, Ga and Zn count as bonded to O within 2.65, 2.35 and 2.5 Å, and to H within 2.45, 2.2 and 2.25, and H to O within 1.3.", "film's_making": "The film is modelled by 7 cubic, periodic and stoichiometric cells of 162 atoms, with no surface and no hydrogen of their own. A learned potential cooled each from a melt, at 10 K/ps from 1,900 to 700 K, at no pressure. 1 more of this film's cells was dropped for beginning to crystallise. r²SCAN relaxed the cells to zero pressure, though a cube keeps a shear stress of about 1 GPa, and aged them: it put a vacancy (neutral, and +2) or a proton at each O, or a hydride beside each metal atom, relaxed, undid that and relaxed again, and kept any form that was over 0.04 eV lower with no O–O or metal–metal bond. A wider search can still find lower ones. A sputtered or ALD film isn't made so, and its structure may differ.", "known_errors": "At three sites in r²SCAN with a whole hole, a 3×3×3 mesh in place of the four k-points changed the cross-section by 1% on average, and moved the edge and peaks by at most 0.1 eV, though a faint peak can come or go. No larger cell was tried, and no second code has repeated a spectrum.", "lab_check": "Six measured peaks of crystalline β-Ga₂O₃, In₂O₃ and Mg(OH)₂ were compared with our nearest ones. On the scale that we had fixed beforehand, from the highest peaks of ZnO and MgO, r²SCAN's with a whole hole were 1.0 eV off on average, or 30% of the peaks' spacing, which misses our bar of 15%. That matched different peaks of MgO, so after seeing the spectra we set the scale here on ZnO alone. On it the miss is 0.5 eV (15%) with a whole hole in either functional, which is no fresh test. Half a hole does as well on the oxides, but gives no separate first peak in the hydroxide. The heights weren't checked, and we found no measured spectrum of a film like these or of a defect.", "series": "O K edges: oxygen vacancies in amorphous In–Ga–Zn oxide (In:Ga:Zn = 5:1:6)", "cell": {"name": "cell 4, site 100", "atoms_with_no_defect": "In30 Ga6 Zn36 O90", "side_Å": 12.75, "film's_density_g/cm³": 6.14}, "charge": "0", "metals_about_the_vacant_site_in_the_perfect_film": "In2GaZn", "atoms_within_4_Å_of_the_defect_or_described_below,_by_their_numbers_in_this_cell,_xyz_in_Å": "the vacant site: 0.00 0.00 0.00; Ga 33: -1.15 0.01 1.16; In 28: 1.53 0.24 0.97; Zn 40: 0.05 -1.14 -1.96; O 136: 1.54 1.97 -0.15; In 4: -0.38 2.56 -0.61; O 90: -2.43 -1.09 0.34; O 153: -1.58 1.89 1.14; O 149: 2.23 -1.76 0.81; O 86: -1.71 1.74 -1.90; O 128: -1.79 -1.16 -2.56; O 111: -1.56 -0.28 2.95; O 160: 0.44 0.45 -3.30; O 129: 1.89 -1.64 -2.28; O 131: -0.36 -3.18 -1.27; O 88: 1.35 -0.27 3.19; In 13: -1.61 -3.12 0.40; Zn 51: -3.17 -0.10 -1.58; Zn 63: 1.38 -2.16 2.56; O 94: -0.53 -2.93 2.18; Zn 46: 2.36 0.04 -3.17; O 76: 3.56 0.57 1.68", "about_this_form": ["In r²SCAN this form's highest filled level lies 0.3 to 0.7 eV under the conduction edge. "], "O": "atom 76", "is": "the most changed O within 4 Å", "neighbours_(and_how_many_O_each_metal_has)": "Zn at 1.94 Å (5 O), In at 2.04 Å (6 O), In at 2.18 Å (4 O)", "from_the_defect_Å": 3.98, "in_the_perfect_film": "Zn at 1.97 Å (5 O), In at 2.04 Å (6 O), In at 2.15 Å (5 O), Zn at 2.41 Å (5 O)", "moved_from_there_Å": 0.3, "initial-state_shift_in_r²SCAN_eV": -0.29, "of_which_the_change_from_the_perfect_film_eV": -0.32, "absorption_in_the_perfect_film": {"cross-section_in_Mb_at_every_0.5_eV_from_528_eV": {"r²SCAN, whole hole": "0.00 0.00 0.00 0.00 0.03 0.09 0.19 0.36 0.62 0.79 0.83 0.75 0.74 0.74 0.75 0.75 0.65 0.59 0.57 0.56 0.54 0.52 0.55 0.62 0.63 0.64 0.69 0.67 0.57 0.48 0.39 0.39 0.42 0.41 0.34 0.29 0.29 0.29 0.30 0.29 0.29", "r²SCAN, half a hole": "0.00 0.00 0.00 0.02 0.06 0.13 0.25 0.43 0.62 0.81 0.85 0.85 0.85 0.82 0.86 0.82 0.77 0.73 0.70 0.68 0.62 0.61 0.66 0.70 0.72 0.82 0.90 0.84 0.71 0.55 0.50 0.52 0.53 0.46 0.38 0.36 0.36 0.37 0.34 0.33 0.36", "LAK, whole hole": "0.00 0.00 0.00 0.01 0.03 0.11 0.21 0.40 0.63 0.78 0.79 0.71 0.70 0.71 0.73 0.72 0.64 0.59 0.56 0.54 0.51 0.50 0.54 0.59 0.60 0.61 0.66 0.65 0.56 0.48 0.39 0.39 0.41 0.38 0.33 0.28 0.27 0.28 0.30 0.29 0.29"}, "peaks_in_eV_(and_Mb)": {"r²SCAN, whole hole": "532.8 (0.84), 535.3 (0.76), 541.1 (0.69), 544.1 (0.43)", "r²SCAN, half a hole": "533.8 (0.86), 535.0 (0.86), 541.0 (0.90), 543.8 (0.53)", "LAK, whole hole": "532.8 (0.81), 535.2 (0.74), 541.2 (0.67), 544.0 (0.41)"}, "edge_eV": {"r²SCAN, whole hole": 531.21, "r²SCAN, half a hole": 531.0, "LAK, whole hole": 531.15}, "mean_energy_eV": {"r²SCAN, whole hole": 538.34, "r²SCAN, half a hole": 538.48, "LAK, whole hole": 538.31}}, "absorption_with_the_defect": {"cross-section_in_Mb_at_every_0.5_eV_from_528_eV": {"r²SCAN, whole hole": "0.00 0.00 0.00 0.01 0.05 0.14 0.24 0.38 0.59 0.79 0.77 0.72 0.78 0.78 0.73 0.67 0.65 0.67 0.65 0.60 0.51 0.48 0.50 0.49 0.49 0.53 0.57 0.55 0.51 0.45 0.43 0.49 0.53 0.50 0.42 0.36 0.35 0.34 0.31 0.28 0.29", "r²SCAN, half a hole": "0.00 0.00 0.01 0.03 0.09 0.18 0.29 0.45 0.67 0.79 0.77 0.80 0.85 0.85 0.82 0.80 0.83 0.84 0.81 0.70 0.62 0.61 0.58 0.55 0.59 0.67 0.68 0.65 0.57 0.51 0.56 0.64 0.65 0.57 0.48 0.45 0.43 0.38 0.33 0.32 0.35", "LAK, whole hole": "0.00 0.00 0.00 0.01 0.06 0.15 0.24 0.38 0.61 0.80 0.77 0.73 0.79 0.74 0.67 0.64 0.64 0.65 0.62 0.56 0.49 0.47 0.48 0.47 0.47 0.51 0.55 0.53 0.50 0.45 0.43 0.49 0.52 0.48 0.41 0.35 0.34 0.33 0.31 0.28 0.29"}, "peaks_in_eV_(and_Mb)": {"r²SCAN, whole hole": "532.7 (0.81), 534.2 (0.79), 541.0 (0.57), 544.0 (0.53)", "r²SCAN, half a hole": "534.3 (0.86), 536.5 (0.84), 540.8 (0.68), 543.8 (0.66)", "LAK, whole hole": "532.6 (0.81), 534.0 (0.79), 541.0 (0.55), 543.9 (0.52)"}, "edge_eV": {"r²SCAN, whole hole": 531.04, "r²SCAN, half a hole": 530.82, "LAK, whole hole": 531.05}, "mean_energy_eV": {"r²SCAN, whole hole": 538.4, "r²SCAN, half a hole": 538.49, "LAK, whole hole": 538.36}}, "change_from_the_perfect_film_eV": {"edge": {"r²SCAN, whole hole": -0.17, "r²SCAN, half a hole": -0.18, "LAK, whole hole": -0.1}, "mean energy": {"r²SCAN, whole hole": 0.06, "r²SCAN, half a hole": 0.01, "LAK, whole hole": 0.06}}, "run_times": ["r²SCAN ground state, with core levels and field gradients, in VASP, 2 runs (161 to 162 atoms): 558 to 743 s each on 16 vCPUs (AMD EPYC).", "r²SCAN single point with a core hole, and its absorption at that density, in VASP, 2 runs (161 to 162 atoms): 1,523 to 2,398 s each on 16 vCPUs (AMD EPYC, Intel Xeon).", "r²SCAN single point with half a core hole, and its absorption at that density, in VASP, 2 runs (161 to 162 atoms): 2,729 to 2,772 s each on 16 vCPUs (Intel Xeon).", "LAK single point with a core hole, and its absorption at that density, in VASP, 2 runs (161 to 162 atoms): 1,887 to 1,979 s each on 16 vCPUs (AMD EPYC, Intel Xeon).", "LAK ground state, with core levels and field gradients, in VASP, 2 runs (161 to 162 atoms): 572 to 606 s each on 16 vCPUs (AMD EPYC, Intel Xeon)."]}